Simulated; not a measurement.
{"formula": "Sr2Bi2O5", "space_group": "Pnma", "property": "relaxed structure and ground state", "method": {"name": "PBEsol", "program": "dft", "in_general": "The crystal is relaxed with density functional theory in a plane-wave PAW code, using PBEsol, a GGA functional, with spin. DFT starts from a learned potential's guess (PET-MAD or PET-OMat) where that lies near the starting structure, and from the starting structure too where the guess goes far. A few collinear magnetic orders are tried wherever a moment survives, and the relaxation keeps the starting symmetry unless such an order lowers it. All this is at 0 K, for perfectly ordered crystals, without zero-point energy, spin–orbit coupling, a Hubbard U or long-range dispersion forces.", "caveats": ["Spin–orbit coupling, which is left out, may narrow this gap. In our tests on 266 insulators with bismuth, pooled over methods from PBE and r²SCAN to hybrids and G₀W₀, it took 0.45 eV off the gap in the median, and up to 1.7.", "It has also been described in Cmcm. This is the ordered structure in its subgroup Pnma."]}, "structure": {"cell": {"a": 14.244, "b": 6.147, "c": 7.624}, "sites": [["Sr", "4c", 0.0527, 0.25, 0.1233], ["Sr", "4c", 0.0656, 0.25, 0.6265], ["Bi", "4c", 0.3075, 0.25, 0.3673], ["Bi", "4c", 0.3145, 0.25, 0.8846], ["O", "4c", 0.2547, 0.25, 0.6278], ["O", "8d", 0.0867, 0.508, 0.3676], ["O", "8d", 0.0927, 0.5091, 0.8818]], "relaxed_in": "PBEsol", "starting_structure": "a calculated one from the Materials Project", "before_relaxation": {"space_group": "Pnma", "cell": {"a": 14.326, "b": 6.208, "c": 7.675}, "sites": [["Sr", "4c", 0.0527, 0.25, 0.123], ["Sr", "4c", 0.0654, 0.25, 0.6266], ["Bi", "4c", 0.3068, 0.25, 0.3675], ["Bi", "4c", 0.314, 0.25, 0.884], ["O", "4c", 0.2551, 0.25, 0.6278], ["O", "8d", 0.0874, 0.5091, 0.3671], ["O", "8d", 0.0938, 0.5101, 0.882]]}}, "values": {"volume_Å3_per_atom": 18.54, "density_g_per_cm3": 6.7, "formation_energy_eV_per_atom": -2.01, "band_gap_eV": 2.23, "least_direct_gap_eV": 2.27, "magnetic_order": "none"}, "notes_on_the_results": {"notes": ["Relaxed Sr₂Bi₂O₅: space group Pnma, 36 atoms in the primitive cell, 18.54 Å³ per atom, 6.70 g/cm³", "Neighbours: Sr1 has 6 O (2 at 2.49, 2 at 2.50 and 2 at 2.55 Å) [distorted SrO₆ trigonal prism]. Sr2 has 7 O at 2.54 to 2.69 Å. Bi1 and Bi2 have 3 O at 2.05 to 2.14 Å [BiO₃ trigonal pyramid]. O1 has 2 Bi at 2.12 and 2.14 Å (136° apart) and 1 Sr at 2.69 Å. O2 and O3 have 1 Bi at 2.05 to 2.06 Å and 3 Sr at 2.49 to 2.63 Å. The shortest Sr–Bi distance is 3.49 Å, Bi–Bi 3.53 Å and Sr–Sr 3.79 Å.", "Formation energy: −2.010 eV per atom, from fcc Sr (space group Fm-3m), rhombohedral Bi (space group R-3m) and O₂ molecules.", "Magnetism: no moments survive from a start with parallel spins.", "Band gap (PBEsol): 2.23 eV, indirect, from Γ to a point near k = (0, 0.27, 0). At their nearest, the two edges' k-points lie 0.28 Å⁻¹ apart. The least direct gap is 2.27 eV, at a point near k = (0, 0.2, 0). Spin–orbit coupling, which is left out, may narrow this gap. In our tests on 266 insulators with bismuth, pooled over methods from PBE and r²SCAN to hybrids and G₀W₀, it took 0.45 eV off the gap in the median, and up to 1.7. Here k is in the reciprocal axes of the conventional cell."]}, "run_times": {"this_calculation": ["The learned potential PET-MAD, first guess at the structure, which DFT may not use (36 atoms): 17 s on 4 vCPUs (Intel Xeon).", "PBEsol single point, 2 runs (36 atoms): 30 s (60 k-points) and 56 s (18 k-points, spin-polarised) on 4 vCPUs (AMD EPYC).", "PBEsol relaxation (36 atoms, 18 k-points, 6 steps): 11 s on 16 vCPUs (AMD EPYC).", "PBEsol single point with band energies, 2 runs (36 atoms, 18 k-points): 9 s (bands at 12 k-points) and 30 s (bands at 36 k-points) on 16 vCPUs.", "PBEsol single point with band energies (36 atoms, 18 k-points, bands at 7 k-points): 20 s on 4 vCPUs (AMD EPYC).", "Together these used 22 vCPU-minutes."]}}